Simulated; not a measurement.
{"formula": "CrMo2Te4Se2", "space_group": "R3m", "property": "Bader charges", "method": {"name": "r²SCAN+rVV10, with Bader's analysis of the density", "program": "our DFT code", "known_error": "In our tests on over 100 crystals, our DFT code's and VASP's mean charges of an element differed by 0.01 e in the median, and by about 0.3 e at most, in perchlorates, where our DFT code's match a calculation with all the electrons."}, "notes": ["Sites are numbered by element in the order of the structure's list, and are given only where an element's atoms differ by 0.05 e or more.", "A Bader charge is not an oxidation state: in a salt it's usually smaller, and in an alloy it also counts how the atoms share the space.", "Our own script averages the atoms' charges, and gives any maximum of the density on a bond between two like atoms of a non-metal or metalloid to those atoms.", "Electrons between the atoms, as in an electride, count as an atom's unless the density has a maximum there.", "The values leave out spin–orbit coupling.", "The remaining notes are on the crystal's structure and ground state.", "Without a U, r²SCAN+rVV10 can turn an insulating sulfide or selenide with moments into a metal, as r²SCAN did GaV₄S₈ in our tests, though most such metals had no gap in HSE06 either.", "r²SCAN+rVV10 can give a metal moments that are too large, or that the real one lacks, and can choose the wrong order."], "caution": "The crystal's structure or ground state is in some doubt; see the notes after the results.", "structure": {"cell": {"a": 3.506, "c": 60.007}, "sites": [["Cr", "3a", 0, 0, 0], ["Mo", "3a", 0, 0, 0.2254], ["Mo", "3a", 0, 0, 0.7734], ["Te", "3a", 0, 0, 0.0767], ["Te", "3a", 0, 0, 0.1369], ["Te", "3a", 0, 0, 0.8619], ["Te", "3a", 0, 0, 0.9221], ["Se", "3a", 0, 0, 0.3085], ["Se", "3a", 0, 0, 0.3582]], "relaxed_in": "r²SCAN+rVV10", "starting_structure": "a calculated one from the Alexandria database"}, "values": {"mean_charges_e": {"Cr": 1.17, "Mo": 0.66, "Te": -0.3, "Se": -0.63}, "charges_of_unlike_sites_e": {"Te1": -0.27, "Te2": -0.33, "Te3": -0.33, "Te4": -0.28}, "mean_basin_volumes_Å3": {"Cr": 10.8, "Mo": 15.9, "Te": 29.3, "Se": 26.5}}, "ground_state": {"method": "r²SCAN+rVV10", "program": "our DFT code", "energy_above_hull_meV_per_atom": 109, "magnetic_order": "antiferromagnetic", "kind_of_order_is_decided_in_this_method": false}, "notes_on_the_results": {"notes": ["The remaining notes are on the crystal's structure and ground state.", "The crystal's relaxation began in space group P3m1 with 9 atoms in the primitive cell, and didn't keep that symmetry.", "The magnetic order is undecided, since the lowest states are too close to rank with confidence."]}, "run_times": {"this_property": ["Our DFT code, r²SCAN+rVV10 single point with Bader charges (18 atoms, 384 k-points, spin-polarised): 7.4 min on 16 vCPUs (AMD EPYC)."]}}